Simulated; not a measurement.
{"formula": "Sc8Te", "space_group": "I4/mmm", "property": "electric field gradients and quadrupole couplings", "method": {"name": "r²SCAN", "program": "dft", "known_error": "In our tests on 74 crystals, none a known magnet or with a U, 83 quadrupole couplings lay typically 10% from the measured ones, but small ones can be far off, and in four salts with nearly degenerate d orbitals Fe's Mössbauer splittings were mostly 1.6 to 3 times too large."}, "notes": ["The gradients are for atoms at rest. Vzz is the tensor's principal value of largest size. A coupling is the size of eQVzz/h, for the isotope's tabulated quadrupole moment Q (Stone, IAEA, INDC(NDS)-0833, 2021). A site's number counts its element's sites in the structure's order.", "Spin–orbit coupling is left out, which can move the gradients at and beside Te. In our tests it moved some heavy elements' by next to nothing, and Bi's in Bi₂Se₃ by over half.", "The gradients are those of the magnetic state, whose order, uneven filling of the orbitals or slight distortion can give a site a gradient or an asymmetry that the structure's symmetry forbids. Where it makes a site's atoms differ, the largest is given. An NQR line leaves out the hyperfine field of that order, which would split it."], "caution": "Some of these results are doubtful; see the notes after them.", "structure": {"cell": {"a": 10.008, "c": 4.321}, "sites": [["Sc", "8h", 0.3355, 0.3355, 0], ["Sc", "8i", 0.3375, 0, 0], ["Te", "2a", 0, 0, 0]], "relaxed_in": "r²SCAN", "starting_structure": "a calculated one from the Alexandria database"}, "values": {"sites": {"Sc1": {"Vzz_1e21_V_per_m2": -2.61, "asymmetry": 0.51, "Vzz_axis": "at right angles to c", "isotope": "45Sc", "quadrupole_coupling_size_MHz": 13.9, "highest_NQR_line_MHz": 2.9}, "Sc2": {"Vzz_1e21_V_per_m2": 2.74, "asymmetry": 0.05, "Vzz_axis": "at right angles to c (along its bonds to Sc and Te)", "isotope": "45Sc", "quadrupole_coupling_size_MHz": 14.6, "highest_NQR_line_MHz": 3.12}, "Te": {"Vzz_1e21_V_per_m2": -3.96, "asymmetry": 0.0}}}, "ground_state": {"method": "r²SCAN", "program": "dft", "energy_above_hull_meV_per_atom": 135, "magnetic_order": "ferrimagnetic", "kind_of_order_is_decided_in_this_method": false}, "notes_on_the_results": {"notes": ["At Te, a coarser mesh of k-points may change the gradient by up to a quarter, or by 0.04 × 10²¹ V/m² where it is small.", "The remaining notes are on the crystal's structure and ground state.", "Started from a learned potential's guess instead, DFT relaxes the crystal into another form, with space group I4/mmm and 24.36 Å³ per atom, which is 11 meV per atom lower.", "Another structure of this formula, one built by analogy with a form of Lu₈Te, in space group P-62m, lies 122 meV per atom below the crystal.", "The magnetic order is undecided, since the lowest states are too close to rank with confidence. DFT often gives a metal weak moments that the real one lacks, so this one's may not be real."]}, "run_times": {"this_property": ["r²SCAN single point with electric field gradients, 2 runs (9 atoms, spin-polarised): 40 s (1,029 k-points) and 65 s (2,187 k-points) on 16 vCPUs (AMD EPYC)."]}}